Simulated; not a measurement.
{"material": "amorphous Sc₀.₉Sr₀.₁O₁.₄₅ on 4H-SiC", "family": "amorphous insulators on GaN and silicon carbide", "design": {"channel": "4H-SiC", "host": "Sc", "guest": "Sr", "share": 0.1, "nitrogen": 0}, "what": "one periodic stack of amorphous Sc₀.₉Sr₀.₁O₁.₄₅ and 4H-SiC(0001), with two interfaces", "formula": "Sc36Sr4C120H24O70Si120", "method": "Quenched from the melt with the learned potential PET-MAD, and partly relaxed in r²SCAN with the channel's inner planes held. The barriers use this stack's line-up, HSE06 edges for the channel, and dielectric-dependent PBE0 edges for the vibrating glass. The channel is two mirrored halves, whose backs are capped with hydrogen and face each other across a gap.", "check_against_measurements": {"summary": "Barriers for holes were compared with 18 photoemission values from three groups, mostly of simple oxides on GaN. A change of insulator within one group's values was 0.63 eV off, against 1.03 eV for predicting no change, but among the metal oxides alone it was hardly better than predicting no change. Barriers for electrons failed the same check (1.6 eV off, no better than no change), and oxynitrides, the interface's own dipole and the other properties are unchecked.", "properties": {"barrier for holes": {"bar": "missed, with an error in a change of 0.63 eV, where 0.5 was allowed and predicting no change gives 1.03", "least_change_taken_as_resolved": "0.65 eV"}}, "failed": {"barrier for electrons": "an error in a change of 1.63 eV, against a bar of 0.50 and 1.60 for predicting no change"}}, "known_limit": "Against 12 measured cases on GaN and SiC, ten of this method's conduction edges were within about 0.8 eV, as often high as low. MgO's was about 3 eV too low, and that of an oxide of Al and Ti 1.5 eV too high. So a change in the barrier for electrons between insulators was no better than predicting none.", "caveats": ["By our own rule, a cell is partly crystallised if its cations' strongest Bragg peak is over half a perfect crystal's. Glassy ones have 0.15 to 0.4 of it, and some lie between.", "The hybrid's gaps of these glasses can miss those of real films by about 2 eV either way. Silica's is 9.9 eV against a measured 8.9 (Afanas'ev and Stesmans, 2000), and MgO's barriers on GaN are 2.3 eV for holes and 0.1 for electrons, against a measured 1.2 and 2.8 (Supardan and colleagues, 2019)."], "quench_ps": 13.8, "partly_crystallised": false, "strongest_bragg_peak_of_the_cations": 0.209, "barriers_ev": {"electrons": 1.088, "holes": 1.687}, "r2scan_gap_at_one_k_point_ev": 1.575, "largest_force_left_ev_angstrom": 0.044, "structure_from_learned_potential": {"lattice_angstrom": [[9.228, 5.328, 0.0], [-9.228, 5.328, 0.0], [0.0, 0.0, 45.964]], "sites_fractional": [["Si", 0.9987, 0.5014, 0.599], ["Si", 0.1629, 0.8357, 0.5959], ["Si", 0.0009, 0.0, 0.596], ["Si", 0.1639, 0.3363, 0.5968], ["Si", 0.3301, 0.6667, 0.5971], ["Si", 0.3315, 0.1697, 0.5986], ["Si", 0.4945, 0.498, 0.5985], ["Si", 0.6659, 0.8316, 0.5861], ["Si", 0.4922, 0.9993, 0.5992], ["Si", 0.6642, 0.3353, 0.5972], ["Si", 0.834, 0.6665, 0.5973], ["Si", 0.8264, 0.1611, 0.5968], ["C", 0.1664, 0.6688, 0.5832], ["C", 0.331, 0.0029, 0.5834], ["C", 0.1657, 0.1689, 0.5831], ["C", 0.3322, 0.5022, 0.5831], ["C", 0.4983, 0.8344, 0.5833], ["C", 0.497, 0.3349, 0.5834], ["C", 0.6634, 0.6624, 0.5831], ["C", 0.8341, 0.9992, 0.5815], ["C", 0.6606, 0.1647, 0.5837], ["C", 0.8321, 0.5004, 0.5832], ["C", 0.9971, 0.8333, 0.5819], ["C", 0.9953, 0.3315, 0.5835], ["Si", 0.166, 0.6663, 0.542], ["Si", 0.3335, 0.0015, 0.5422], ["Si", 0.1671, 0.1672, 0.5419], ["Si", 0.3327, 0.4999, 0.5419], ["Si", 0.4985, 0.8338, 0.5409], ["Si", 0.4989, 0.3332, 0.5422], ["Si", 0.666, 0.6643, 0.5409], ["Si", 0.8348, 0.0011, 0.5403], ["Si", 0.6652, 0.1668, 0.5423], ["Si", 0.8337, 0.4999, 0.5422], ["Si", 0.9999, 0.8331, 0.5414], ["Si", 0.9989, 0.3335, 0.5423], ["C", 0.1667, 0.5, 0.5279], ["C", 0.3333, 0.8333, 0.5279], ["C", 0.1667, 1.0, 0.5279], ["C", 0.3333, 0.3333, 0.5279], ["C", 0.5, 0.6667, 0.5279], ["C", 0.5, 0.1667, 0.5279], ["C", 0.6667, 0.5, 0.5279], ["C", 0.8333, 0.8333, 0.5279], ["C", 0.6667, 1.0, 0.5279], ["C", 0.8333, 0.3333, 0.5279], ["C", 0.0, 0.6667, 0.5279], ["C", 0.0, 0.1667, 0.5279], ["Si", 0.1667, 0.5, 0.4867], ["Si", 0.3333, 0.8333, 0.4867], ["Si", 0.1667, 1.0, 0.4867], ["Si", 0.3333, 0.3333, 0.4867], ["Si", 0.5, 0.6667, 0.4867], ["Si", 0.5, 0.1667, 0.4867], ["Si", 0.6667, 0.5, 0.4867], ["Si", 0.8333, 0.8333, 0.4867], ["Si", 0.6667, 1.0, 0.4867], ["Si", 0.8333, 0.3333, 0.4867], ["Si", 0.0, 0.6667, 0.4867], ["Si", 0.0, 0.1667, 0.4867], ["C", 0.1667, 0.6667, 0.4729], ["C", 0.3333, 0.0, 0.4729], ["C", 0.1667, 0.1667, 0.4729], ["C", 0.3333, 0.5, 0.4729], ["C", 0.5, 0.8333, 0.4729], ["C", 0.5, 0.3333, 0.4729], ["C", 0.6667, 0.6667, 0.4729], ["C", 0.8333, 0.0, 0.4729], ["C", 0.6667, 0.1667, 0.4729], ["C", 0.8333, 0.5, 0.4729], ["C", 0.0, 0.8333, 0.4729], ["C", 0.0, 0.3333, 0.4729], ["Si", 0.1667, 0.6667, 0.4319], ["Si", 0.3333, 0.0, 0.4319], ["Si", 0.1667, 0.1667, 0.4319], ["Si", 0.3333, 0.5, 0.4319], ["Si", 0.5, 0.8333, 0.4319], ["Si", 0.5, 0.3333, 0.4319], ["Si", 0.6667, 0.6667, 0.4319], ["Si", 0.8333, 0.0, 0.4319], ["Si", 0.6667, 0.1667, 0.4319], ["Si", 0.8333, 0.5, 0.4319], ["Si", 0.0, 0.8333, 0.4319], ["Si", 0.0, 0.3333, 0.4319], ["C", 1.0, 0.5, 0.4183], ["C", 0.1667, 0.8333, 0.4183], ["C", 0.0, 0.0, 0.4183], ["C", 0.1667, 0.3333, 0.4183], ["C", 0.3333, 0.6667, 0.4183], ["C", 0.3333, 0.1667, 0.4183], ["C", 0.5, 0.5, 0.4183], ["C", 0.6667, 0.8333, 0.4183], ["C", 0.5, 1.0, 0.4183], ["C", 0.6667, 0.3333, 0.4183], ["C", 0.8333, 0.6667, 0.4183], ["C", 0.8333, 0.1667, 0.4183], ["Si", 1.0, 0.5, 0.3771], ["Si", 0.1667, 0.8333, 0.3771], ["Si", 0.0, 0.0, 0.3771], ["Si", 0.1667, 0.3333, 0.3771], ["Si", 0.3333, 0.6667, 0.3771], ["Si", 0.3333, 0.1667, 0.3771], ["Si", 0.5, 0.5, 0.3771], ["Si", 0.6667, 0.8333, 0.3771], ["Si", 0.5, 1.0, 0.3771], ["Si", 0.6667, 0.3333, 0.3771], ["Si", 0.8333, 0.6667, 0.3771], ["Si", 0.8333, 0.1667, 0.3771], ["C", 0.1667, 0.6667, 0.3634], ["C", 0.3333, 0.0, 0.3634], ["C", 0.1667, 0.1667, 0.3634], ["C", 0.3333, 0.5, 0.3634], ["C", 0.5, 0.8333, 0.3634], ["C", 0.5, 0.3333, 0.3634], ["C", 0.6667, 0.6667, 0.3634], ["C", 0.8333, 0.0, 0.3634], ["C", 0.6667, 0.1667, 0.3634], ["C", 0.8333, 0.5, 0.3634], ["C", 0.0, 0.8333, 0.3634], ["C", 0.0, 0.3333, 0.3634], ["H", 0.1667, 0.6667, 0.3401], ["H", 0.3333, 0.0, 0.3401], ["H", 0.1667, 0.1667, 0.3401], ["H", 0.3333, 0.5, 0.3401], ["H", 0.5, 0.8333, 0.3401], ["H", 0.5, 0.3333, 0.3401], ["H", 0.6667, 0.6667, 0.3401], ["H", 0.8333, 0.0, 0.3401], ["H", 0.6667, 0.1667, 0.3401], ["H", 0.8333, 0.5, 0.3401], ["H", 0.0, 0.8333, 0.3401], ["H", 0.0, 0.3333, 0.3401], ["Si", 0.0066, 0.5073, 0.0002], ["Si", 0.166, 0.8345, 0.0004], ["Si", 0.0007, 0.0008, 0.0002], ["Si", 0.1655, 0.3337, 0.9992], ["Si", 0.3372, 0.6718, 0.9979], ["Si", 0.3337, 0.1678, 0.9994], ["Si", 0.5037, 0.5069, 0.9991], ["Si", 0.6674, 0.8407, 0.0006], ["Si", 0.4948, 0.9994, 1.0], ["Si", 0.6677, 0.3359, 0.0074], ["Si", 0.8358, 0.6729, 0.0006], ["Si", 0.8393, 0.1721, 0.9975], ["C", 0.171, 0.6706, 0.0137], ["C", 0.3319, 0.0021, 0.0141], ["C", 0.1683, 0.1691, 0.0136], ["C", 0.335, 0.5026, 0.0123], ["C", 0.5001, 0.8366, 0.0141], ["C", 0.501, 0.3377, 0.0133], ["C", 0.6686, 0.6718, 0.0135], ["C", 0.835, 0.0059, 0.0134], ["C", 0.668, 0.1678, 0.0122], ["C", 0.8356, 0.504, 0.0135], ["C", 0.0005, 0.8344, 0.0145], ["C", 0.0006, 0.3373, 0.0133], ["Si", 0.1683, 0.6674, 0.0546], ["Si", 0.3323, 0.9997, 0.0548], ["Si", 0.1667, 0.1668, 0.0545], ["Si", 0.3335, 0.5008, 0.054], ["Si", 0.4993, 0.8333, 0.0547], ["Si", 0.4992, 0.334, 0.0553], ["Si", 0.6668, 0.6681, 0.0547], ["Si", 0.8339, 0.0016, 0.0545], ["Si", 0.6672, 0.1659, 0.055], ["Si", 0.8343, 0.5012, 0.0556], ["Si", 0.0002, 0.8339, 0.0551], ["Si", 0.0005, 0.3337, 0.0544], ["C", 0.1667, 0.5, 0.0684], ["C", 0.3333, 0.8333, 0.0684], ["C", 0.1667, 1.0, 0.0684], ["C", 0.3333, 0.3333, 0.0684], ["C", 0.5, 0.6667, 0.0684], ["C", 0.5, 0.1667, 0.0684], ["C", 0.6667, 0.5, 0.0684], ["C", 0.8333, 0.8333, 0.0684], ["C", 0.6667, 1.0, 0.0684], ["C", 0.8333, 0.3333, 0.0684], ["C", 0.0, 0.6667, 0.0684], ["C", 0.0, 0.1667, 0.0684], ["Si", 0.1667, 0.5, 0.1096], ["Si", 0.3333, 0.8333, 0.1096], ["Si", 0.1667, 1.0, 0.1096], ["Si", 0.3333, 0.3333, 0.1096], ["Si", 0.5, 0.6667, 0.1096], ["Si", 0.5, 0.1667, 0.1096], ["Si", 0.6667, 0.5, 0.1096], ["Si", 0.8333, 0.8333, 0.1096], ["Si", 0.6667, 1.0, 0.1096], ["Si", 0.8333, 0.3333, 0.1096], ["Si", 0.0, 0.6667, 0.1096], ["Si", 0.0, 0.1667, 0.1096], ["C", 0.1667, 0.6667, 0.1233], ["C", 0.3333, 0.0, 0.1233], ["C", 0.1667, 0.1667, 0.1233], ["C", 0.3333, 0.5, 0.1233], ["C", 0.5, 0.8333, 0.1233], ["C", 0.5, 0.3333, 0.1233], ["C", 0.6667, 0.6667, 0.1233], ["C", 0.8333, 0.0, 0.1233], ["C", 0.6667, 0.1667, 0.1233], ["C", 0.8333, 0.5, 0.1233], ["C", 0.0, 0.8333, 0.1233], ["C", 0.0, 0.3333, 0.1233], ["Si", 0.1667, 0.6667, 0.1643], ["Si", 0.3333, 0.0, 0.1643], ["Si", 0.1667, 0.1667, 0.1643], ["Si", 0.3333, 0.5, 0.1643], ["Si", 0.5, 0.8333, 0.1643], ["Si", 0.5, 0.3333, 0.1643], ["Si", 0.6667, 0.6667, 0.1643], ["Si", 0.8333, 0.0, 0.1643], ["Si", 0.6667, 0.1667, 0.1643], ["Si", 0.8333, 0.5, 0.1643], ["Si", 0.0, 0.8333, 0.1643], ["Si", 0.0, 0.3333, 0.1643], ["C", 1.0, 0.5, 0.1779], ["C", 0.1667, 0.8333, 0.1779], ["C", 0.0, 0.0, 0.1779], ["C", 0.1667, 0.3333, 0.1779], ["C", 0.3333, 0.6667, 0.1779], ["C", 0.3333, 0.1667, 0.1779], ["C", 0.5, 0.5, 0.1779], ["C", 0.6667, 0.8333, 0.1779], ["C", 0.5, 1.0, 0.1779], ["C", 0.6667, 0.3333, 0.1779], ["C", 0.8333, 0.6667, 0.1779], ["C", 0.8333, 0.1667, 0.1779], ["Si", 1.0, 0.5, 0.2191], ["Si", 0.1667, 0.8333, 0.2191], ["Si", 0.0, 0.0, 0.2191], ["Si", 0.1667, 0.3333, 0.2191], ["Si", 0.3333, 0.6667, 0.2191], ["Si", 0.3333, 0.1667, 0.2191], ["Si", 0.5, 0.5, 0.2191], ["Si", 0.6667, 0.8333, 0.2191], ["Si", 0.5, 1.0, 0.2191], ["Si", 0.6667, 0.3333, 0.2191], ["Si", 0.8333, 0.6667, 0.2191], ["Si", 0.8333, 0.1667, 0.2191], ["C", 0.1667, 0.6667, 0.2328], ["C", 0.3333, 0.0, 0.2328], ["C", 0.1667, 0.1667, 0.2328], ["C", 0.3333, 0.5, 0.2328], ["C", 0.5, 0.8333, 0.2328], ["C", 0.5, 0.3333, 0.2328], ["C", 0.6667, 0.6667, 0.2328], ["C", 0.8333, 0.0, 0.2328], ["C", 0.6667, 0.1667, 0.2328], ["C", 0.8333, 0.5, 0.2328], ["C", 0.0, 0.8333, 0.2328], ["C", 0.0, 0.3333, 0.2328], ["H", 0.1667, 0.6667, 0.2561], ["H", 0.3333, 0.0, 0.2561], ["H", 0.1667, 0.1667, 0.2561], ["H", 0.3333, 0.5, 0.2561], ["H", 0.5, 0.8333, 0.2561], ["H", 0.5, 0.3333, 0.2561], ["H", 0.6667, 0.6667, 0.2561], ["H", 0.8333, 0.0, 0.2561], ["H", 0.6667, 0.1667, 0.2561], ["H", 0.8333, 0.5, 0.2561], ["H", 0.0, 0.8333, 0.2561], ["H", 0.0, 0.3333, 0.2561], ["Sc", 0.7939, 0.1899, 0.7641], ["Sc", 0.4545, 0.8713, 0.8122], ["O", 0.6562, 0.337, 0.6325], ["O", 0.48, 0.7056, 0.7972], ["O", 0.6604, 0.8411, 0.965], ["O", 0.9568, 0.1854, 0.7445], ["O", 0.7179, 0.0413, 0.6966], ["O", 0.3397, 0.6753, 0.6332], ["Sr", 0.8374, 0.3049, 0.6632], ["O", 0.3672, 0.9651, 0.7839], ["O", 0.9714, 0.6744, 0.7962], ["Sc", 0.1145, 0.9796, 0.8818], ["O", 0.4851, 0.666, 0.6886], ["Sc", 0.5531, 0.0503, 0.712], ["O", 0.7553, 0.7577, 0.7906], ["O", 0.6806, 0.0084, 0.7896], ["Sc", 0.4944, 0.8498, 0.9376], ["O", 0.9767, 0.8345, 0.8506], ["O", 0.0113, 0.2216, 0.6843], ["O", 0.2487, 0.4212, 0.739], ["O", 0.5192, 0.5136, 0.9634], ["Sr", 0.3276, 0.3692, 0.9281], ["Sc", 0.7771, 0.1036, 0.827], ["Sr", 0.1393, 0.3152, 0.787], ["O", 0.1801, 0.6347, 0.749], ["O", 0.1965, 0.5691, 0.6925], ["O", 0.4827, 0.9947, 0.965], ["Sc", 0.2068, 0.9721, 0.7137], ["O", 0.1527, 0.842, 0.6313], ["O", 0.8045, 0.8364, 0.6795], ["Sc", 0.9841, 0.6731, 0.9346], ["O", 0.8369, 0.6715, 0.9648], ["O", 0.341, 0.1705, 0.7376], ["O", 0.3474, 0.1734, 0.9645], ["O", 0.6214, 0.197, 0.7481], ["O", 0.8394, 0.618, 0.7206], ["O", 0.5769, 0.2435, 0.812], ["O", 0.0052, 0.0033, 0.6316], ["Sc", 0.2864, 0.9955, 0.9375], ["Sc", 0.8634, 0.7121, 0.7597], ["Sc", 0.3323, 0.5188, 0.661], ["O", 0.3178, 0.3343, 0.6819], ["O", 0.565, 0.01, 0.8452], ["Sc", 0.3894, 0.3704, 0.7233], ["O", 0.0038, 0.5053, 0.6334], ["Sc", 0.7687, 0.4383, 0.8081], ["O", 0.0852, 0.8287, 0.7455], ["O", 0.3312, 0.1815, 0.6345], ["O", 0.5887, 0.7599, 0.9109], ["O", 0.8629, 0.304, 0.8], ["Sc", 0.5109, 0.3278, 0.6613], ["Sc", 0.4536, 0.1726, 0.7748], ["O", 0.4914, 0.5004, 0.6343], ["Sc", 0.6309, 0.8244, 0.7639], ["Sc", 0.888, 0.9008, 0.8198], ["O", 0.2032, 0.1156, 0.9161], ["Sc", 0.0149, 0.1069, 0.9308], ["O", 0.0674, 0.2951, 0.9108], ["O", 0.1506, 0.3262, 0.9641], ["O", 0.0909, 0.7717, 0.685], ["O", 0.8845, 0.5046, 0.8477], ["Sc", 0.1817, 0.7714, 0.7774], ["O", 0.9671, 0.1101, 0.8159], ["O", 0.9207, 0.9667, 0.899], ["Sc", 0.6722, 0.6777, 0.7067], ["O", 0.5011, 0.8595, 0.738], ["Sc", 0.0686, 0.3603, 0.7158], ["O", 0.8332, 0.6787, 0.6321], ["Sc", 0.362, 0.6526, 0.7264], ["O", 0.7665, 0.6433, 0.9052], ["O", 0.694, 0.483, 0.7701], ["O", 0.3508, 0.6848, 0.9625], ["Sr", 0.6379, 0.8886, 0.6536], ["O", 0.5795, 0.4598, 0.7007], ["Sc", 0.7048, 0.3959, 0.7236], ["O", 0.4661, 0.9661, 0.6338], ["O", 0.5303, 0.6062, 0.7455], ["O", 0.0096, 0.5257, 0.965], ["O", 0.9036, 0.4061, 0.7196], ["O", 0.1171, 0.8312, 0.9076], ["Sc", 0.4714, 0.0753, 0.8739], ["O", 0.4256, 0.964, 0.9109], ["Sc", 0.1439, 0.1791, 0.6586], ["Sc", 0.4633, 0.2989, 0.8364], ["O", 0.2364, 0.7464, 0.8213], ["O", 0.7442, 0.9026, 0.8453], ["O", 0.8483, 0.1842, 0.9619], ["O", 0.575, 0.2939, 0.8777], ["O", 0.3584, 0.9386, 0.694], ["Sc", 0.5525, 0.5532, 0.7928], ["O", 0.1764, 0.3487, 0.6323], ["O", 0.899, 0.4775, 0.9131], ["O", 0.8067, 0.124, 0.6308], ["O", 0.157, 0.8298, 0.9648], ["O", 0.6063, 0.244, 0.6904], ["Sc", 0.8913, 0.0217, 0.7069], ["O", 0.6265, 0.5049, 0.831], ["O", 0.7997, 0.8503, 0.7371], ["O", 0.085, 0.0207, 0.6902], ["Sc", 0.0426, 0.6304, 0.7164], ["Sc", 0.9715, 0.8295, 0.6588], ["Sc", 0.7502, 0.8082, 0.8817], ["O", 0.3809, 0.3335, 0.7981], ["Sc", 0.7629, 0.4748, 0.8826], ["O", 0.9946, 0.9908, 0.9655], ["Sc", 0.0442, 0.697, 0.8371], ["Sc", 0.6762, 0.6851, 0.9417], ["O", 0.3045, 0.0901, 0.8574], ["Sc", 0.9739, 0.3631, 0.9365], ["Sc", 0.2675, 0.8004, 0.6595]]}, "structure_after_r2scan": {"lattice_angstrom": [[9.228, 5.328, 0.0], [-9.228, 5.328, 0.0], [0.0, 0.0, 45.964]], "sites_fractional": [["Si", 0.9989, 0.4979, 0.5986], ["Si", 0.1638, 0.8325, 0.5952], ["Si", 0.0011, 0.9958, 0.5957], ["Si", 0.1636, 0.3315, 0.5968], ["Si", 0.331, 0.6622, 0.5968], ["Si", 0.3328, 0.1655, 0.5978], ["Si", 0.4953, 0.4939, 0.5981], ["Si", 0.6666, 0.8292, 0.5861], ["Si", 0.4936, 0.9956, 0.5984], ["Si", 0.666, 0.332, 0.5969], ["Si", 0.8342, 0.6632, 0.5967], ["Si", 0.8263, 0.1572, 0.5964], ["C", 0.167, 0.6656, 0.5831], ["C", 0.3319, 0.9995, 0.5829], ["C", 0.1661, 0.1653, 0.5831], ["C", 0.3319, 0.4979, 0.5831], ["C", 0.4986, 0.8308, 0.5829], ["C", 0.4985, 0.3315, 0.5832], ["C", 0.6636, 0.6601, 0.583], ["C", 0.8346, 0.9961, 0.5813], ["C", 0.6616, 0.162, 0.5834], ["C", 0.8326, 0.4975, 0.5829], ["C", 0.9976, 0.8301, 0.5816], ["C", 0.9957, 0.3283, 0.5835], ["Si", 0.1661, 0.6656, 0.542], ["Si", 0.3337, 0.0011, 0.542], ["Si", 0.1671, 0.1664, 0.542], ["Si", 0.3325, 0.499, 0.542], ["Si", 0.4987, 0.8332, 0.5407], ["Si", 0.4991, 0.3326, 0.5421], ["Si", 0.6659, 0.6641, 0.5407], ["Si", 0.8349, 0.0005, 0.5402], ["Si", 0.6653, 0.1664, 0.5422], ["Si", 0.8339, 0.4995, 0.5421], ["Si", 0.0, 0.8326, 0.5413], ["Si", 0.9989, 0.3328, 0.5423], ["C", 0.1667, 0.5, 0.5279], ["C", 0.3333, 0.8333, 0.5279], ["C", 0.1667, 1.0, 0.5279], ["C", 0.3333, 0.3333, 0.5279], ["C", 0.5, 0.6667, 0.5279], ["C", 0.5, 0.1667, 0.5279], ["C", 0.6667, 0.5, 0.5279], ["C", 0.8333, 0.8333, 0.5279], ["C", 0.6667, 1.0, 0.5279], ["C", 0.8333, 0.3333, 0.5279], ["C", 0.0, 0.6667, 0.5279], ["C", 0.0, 0.1667, 0.5279], ["Si", 0.1667, 0.5, 0.4867], ["Si", 0.3333, 0.8333, 0.4867], ["Si", 0.1667, 1.0, 0.4867], ["Si", 0.3333, 0.3333, 0.4867], ["Si", 0.5, 0.6667, 0.4867], ["Si", 0.5, 0.1667, 0.4867], ["Si", 0.6667, 0.5, 0.4867], ["Si", 0.8333, 0.8333, 0.4867], ["Si", 0.6667, 1.0, 0.4867], ["Si", 0.8333, 0.3333, 0.4867], ["Si", 0.0, 0.6667, 0.4867], ["Si", 0.0, 0.1667, 0.4867], ["C", 0.1667, 0.6667, 0.4729], ["C", 0.3333, 0.0, 0.4729], ["C", 0.1667, 0.1667, 0.4729], ["C", 0.3333, 0.5, 0.4729], ["C", 0.5, 0.8333, 0.4729], ["C", 0.5, 0.3333, 0.4729], ["C", 0.6667, 0.6667, 0.4729], ["C", 0.8333, 0.0, 0.4729], ["C", 0.6667, 0.1667, 0.4729], ["C", 0.8333, 0.5, 0.4729], ["C", 0.0, 0.8333, 0.4729], ["C", 0.0, 0.3333, 0.4729], ["Si", 0.1667, 0.6667, 0.4319], ["Si", 0.3333, 0.0, 0.4319], ["Si", 0.1667, 0.1667, 0.4319], ["Si", 0.3333, 0.5, 0.4319], ["Si", 0.5, 0.8333, 0.4319], ["Si", 0.5, 0.3333, 0.4319], ["Si", 0.6667, 0.6667, 0.4319], ["Si", 0.8333, 0.0, 0.4319], ["Si", 0.6667, 0.1667, 0.4319], ["Si", 0.8333, 0.5, 0.4319], ["Si", 0.0, 0.8333, 0.4319], ["Si", 0.0, 0.3333, 0.4319], ["C", 1.0, 0.5, 0.4183], ["C", 0.1667, 0.8333, 0.4183], ["C", 0.0, 0.0, 0.4183], ["C", 0.1667, 0.3333, 0.4183], ["C", 0.3333, 0.6667, 0.4183], ["C", 0.3333, 0.1667, 0.4183], ["C", 0.5, 0.5, 0.4183], ["C", 0.6667, 0.8333, 0.4183], ["C", 0.5, 1.0, 0.4183], ["C", 0.6667, 0.3333, 0.4183], ["C", 0.8333, 0.6667, 0.4183], ["C", 0.8333, 0.1667, 0.4183], ["Si", 1.0, 0.5, 0.3771], ["Si", 0.1667, 0.8333, 0.3771], ["Si", 0.0, 0.0, 0.3771], ["Si", 0.1667, 0.3333, 0.3771], ["Si", 0.3333, 0.6667, 0.3771], ["Si", 0.3333, 0.1667, 0.3771], ["Si", 0.5, 0.5, 0.3771], ["Si", 0.6667, 0.8333, 0.3771], ["Si", 0.5, 1.0, 0.3771], ["Si", 0.6667, 0.3333, 0.3771], ["Si", 0.8333, 0.6667, 0.3771], ["Si", 0.8333, 0.1667, 0.3771], ["C", 0.1667, 0.6667, 0.3634], ["C", 0.3333, 0.0, 0.3634], ["C", 0.1667, 0.1667, 0.3634], ["C", 0.3333, 0.5, 0.3634], ["C", 0.5, 0.8333, 0.3634], ["C", 0.5, 0.3333, 0.3634], ["C", 0.6667, 0.6667, 0.3634], ["C", 0.8333, 0.0, 0.3634], ["C", 0.6667, 0.1667, 0.3634], ["C", 0.8333, 0.5, 0.3634], ["C", 0.0, 0.8333, 0.3634], ["C", 0.0, 0.3333, 0.3634], ["H", 0.1667, 0.6667, 0.3401], ["H", 0.3333, 0.0, 0.3401], ["H", 0.1667, 0.1667, 0.3401], ["H", 0.3333, 0.5, 0.3401], ["H", 0.5, 0.8333, 0.3401], ["H", 0.5, 0.3333, 0.3401], ["H", 0.6667, 0.6667, 0.3401], ["H", 0.8333, 0.0, 0.3401], ["H", 0.6667, 0.1667, 0.3401], ["H", 0.8333, 0.5, 0.3401], ["H", 0.0, 0.8333, 0.3401], ["H", 0.0, 0.3333, 0.3401], ["Si", 0.0067, 0.5041, 0.0008], ["Si", 0.166, 0.8325, 0.0005], ["Si", 0.0005, 0.0001, 0.9995], ["Si", 0.166, 0.3347, 0.9992], ["Si", 0.3368, 0.6696, 0.998], ["Si", 0.3332, 0.1651, 0.9991], ["Si", 0.503, 0.5038, 0.9992], ["Si", 0.6683, 0.8376, 0.0003], ["Si", 0.4953, 0.9979, 0.9998], ["Si", 0.6675, 0.334, 0.0072], ["Si", 0.8366, 0.6705, 0.0001], ["Si", 0.8374, 0.17, 0.9981], ["C", 0.1709, 0.6689, 0.0139], ["C", 0.3321, 0.0004, 0.014], ["C", 0.1682, 0.1683, 0.013], ["C", 0.3356, 0.5016, 0.0125], ["C", 0.5012, 0.8351, 0.0138], ["C", 0.5003, 0.3351, 0.0132], ["C", 0.669, 0.669, 0.0133], ["C", 0.8348, 0.0035, 0.0132], ["C", 0.667, 0.166, 0.0126], ["C", 0.8358, 0.5021, 0.0135], ["C", 0.0006, 0.8338, 0.0141], ["C", 0.0004, 0.335, 0.0137], ["Si", 0.1684, 0.6671, 0.0546], ["Si", 0.3322, 0.9993, 0.0547], ["Si", 0.1666, 0.1665, 0.0541], ["Si", 0.3337, 0.5008, 0.054], ["Si", 0.4994, 0.833, 0.0545], ["Si", 0.499, 0.3334, 0.0553], ["Si", 0.667, 0.6676, 0.0545], ["Si", 0.8339, 0.0011, 0.0543], ["Si", 0.6668, 0.1657, 0.0551], ["Si", 0.8342, 0.5008, 0.0555], ["Si", 1.0, 0.8337, 0.0547], ["Si", 0.0004, 0.3332, 0.0545], ["C", 0.1667, 0.5, 0.0684], ["C", 0.3333, 0.8333, 0.0684], ["C", 0.1667, 1.0, 0.0684], ["C", 0.3333, 0.3333, 0.0684], ["C", 0.5, 0.6667, 0.0684], ["C", 0.5, 0.1667, 0.0684], ["C", 0.6667, 0.5, 0.0684], ["C", 0.8333, 0.8333, 0.0684], ["C", 0.6667, 1.0, 0.0684], ["C", 0.8333, 0.3333, 0.0684], ["C", 0.0, 0.6667, 0.0684], ["C", 0.0, 0.1667, 0.0684], ["Si", 0.1667, 0.5, 0.1096], ["Si", 0.3333, 0.8333, 0.1096], ["Si", 0.1667, 1.0, 0.1096], ["Si", 0.3333, 0.3333, 0.1096], ["Si", 0.5, 0.6667, 0.1096], ["Si", 0.5, 0.1667, 0.1096], ["Si", 0.6667, 0.5, 0.1096], ["Si", 0.8333, 0.8333, 0.1096], ["Si", 0.6667, 1.0, 0.1096], ["Si", 0.8333, 0.3333, 0.1096], ["Si", 0.0, 0.6667, 0.1096], ["Si", 0.0, 0.1667, 0.1096], ["C", 0.1667, 0.6667, 0.1233], ["C", 0.3333, 0.0, 0.1233], ["C", 0.1667, 0.1667, 0.1233], ["C", 0.3333, 0.5, 0.1233], ["C", 0.5, 0.8333, 0.1233], ["C", 0.5, 0.3333, 0.1233], ["C", 0.6667, 0.6667, 0.1233], ["C", 0.8333, 0.0, 0.1233], ["C", 0.6667, 0.1667, 0.1233], ["C", 0.8333, 0.5, 0.1233], ["C", 0.0, 0.8333, 0.1233], ["C", 0.0, 0.3333, 0.1233], ["Si", 0.1667, 0.6667, 0.1643], ["Si", 0.3333, 0.0, 0.1643], ["Si", 0.1667, 0.1667, 0.1643], ["Si", 0.3333, 0.5, 0.1643], ["Si", 0.5, 0.8333, 0.1643], ["Si", 0.5, 0.3333, 0.1643], ["Si", 0.6667, 0.6667, 0.1643], ["Si", 0.8333, 0.0, 0.1643], ["Si", 0.6667, 0.1667, 0.1643], ["Si", 0.8333, 0.5, 0.1643], ["Si", 0.0, 0.8333, 0.1643], ["Si", 0.0, 0.3333, 0.1643], ["C", 1.0, 0.5, 0.1779], ["C", 0.1667, 0.8333, 0.1779], ["C", 0.0, 0.0, 0.1779], ["C", 0.1667, 0.3333, 0.1779], ["C", 0.3333, 0.6667, 0.1779], ["C", 0.3333, 0.1667, 0.1779], ["C", 0.5, 0.5, 0.1779], ["C", 0.6667, 0.8333, 0.1779], ["C", 0.5, 1.0, 0.1779], ["C", 0.6667, 0.3333, 0.1779], ["C", 0.8333, 0.6667, 0.1779], ["C", 0.8333, 0.1667, 0.1779], ["Si", 1.0, 0.5, 0.2191], ["Si", 0.1667, 0.8333, 0.2191], ["Si", 0.0, 0.0, 0.2191], ["Si", 0.1667, 0.3333, 0.2191], ["Si", 0.3333, 0.6667, 0.2191], ["Si", 0.3333, 0.1667, 0.2191], ["Si", 0.5, 0.5, 0.2191], ["Si", 0.6667, 0.8333, 0.2191], ["Si", 0.5, 1.0, 0.2191], ["Si", 0.6667, 0.3333, 0.2191], ["Si", 0.8333, 0.6667, 0.2191], ["Si", 0.8333, 0.1667, 0.2191], ["C", 0.1667, 0.6667, 0.2328], ["C", 0.3333, 0.0, 0.2328], ["C", 0.1667, 0.1667, 0.2328], ["C", 0.3333, 0.5, 0.2328], ["C", 0.5, 0.8333, 0.2328], ["C", 0.5, 0.3333, 0.2328], ["C", 0.6667, 0.6667, 0.2328], ["C", 0.8333, 0.0, 0.2328], ["C", 0.6667, 0.1667, 0.2328], ["C", 0.8333, 0.5, 0.2328], ["C", 0.0, 0.8333, 0.2328], ["C", 0.0, 0.3333, 0.2328], ["H", 0.1667, 0.6667, 0.2561], ["H", 0.3333, 0.0, 0.2561], ["H", 0.1667, 0.1667, 0.2561], ["H", 0.3333, 0.5, 0.2561], ["H", 0.5, 0.8333, 0.2561], ["H", 0.5, 0.3333, 0.2561], ["H", 0.6667, 0.6667, 0.2561], ["H", 0.8333, 0.0, 0.2561], ["H", 0.6667, 0.1667, 0.2561], ["H", 0.8333, 0.5, 0.2561], ["H", 0.0, 0.8333, 0.2561], ["H", 0.0, 0.3333, 0.2561], ["Sc", 0.8014, 0.1654, 0.7628], ["Sc", 0.4632, 0.8445, 0.8106], ["O", 0.6614, 0.3303, 0.6322], ["O", 0.4893, 0.6776, 0.7959], ["O", 0.6627, 0.832, 0.9646], ["O", 0.9649, 0.1577, 0.7437], ["O", 0.7238, 0.0221, 0.6974], ["O", 0.342, 0.6679, 0.633], ["Sr", 0.8466, 0.2966, 0.6629], ["O", 0.376, 0.9413, 0.7826], ["O", 0.9784, 0.6444, 0.7949], ["Sc", 0.1258, 0.9486, 0.8801], ["O", 0.4907, 0.6494, 0.688], ["Sc", 0.5578, 0.0294, 0.7123], ["O", 0.7617, 0.7269, 0.789], ["O", 0.6869, 0.9816, 0.7877], ["Sc", 0.4996, 0.8413, 0.9385], ["O", 0.0006, 0.8068, 0.8481], ["O", 0.0118, 0.2002, 0.6836], ["O", 0.2546, 0.398, 0.7392], ["O", 0.5167, 0.5058, 0.9633], ["Sr", 0.3251, 0.3457, 0.9296], ["Sc", 0.7855, 0.0697, 0.8251], ["Sr", 0.1467, 0.2715, 0.7857], ["O", 0.188, 0.6174, 0.747], ["O", 0.1983, 0.5405, 0.6923], ["O", 0.4831, 0.9912, 0.9647], ["Sc", 0.2115, 0.9523, 0.7132], ["O", 0.1558, 0.8386, 0.6306], ["O", 0.8088, 0.8208, 0.6787], ["Sc", 0.9939, 0.6589, 0.9362], ["O", 0.8389, 0.6649, 0.9641], ["O", 0.3494, 0.1494, 0.7365], ["O", 0.3449, 0.167, 0.964], ["O", 0.629, 0.1747, 0.7476], ["O", 0.8467, 0.5943, 0.7185], ["O", 0.5869, 0.2163, 0.8113], ["O", 0.0043, 0.9936, 0.6313], ["Sc", 0.296, 0.9846, 0.9375], ["Sc", 0.8712, 0.6856, 0.758], ["Sc", 0.3342, 0.506, 0.6604], ["O", 0.3215, 0.3208, 0.6817], ["O", 0.5761, 0.9807, 0.8438], ["Sc", 0.3968, 0.3508, 0.7228], ["O", 0.0043, 0.5004, 0.6331], ["Sc", 0.777, 0.4094, 0.8073], ["O", 0.0907, 0.8075, 0.7448], ["O", 0.3336, 0.1729, 0.6338], ["O", 0.5917, 0.7528, 0.9109], ["O", 0.8703, 0.2725, 0.7993], ["Sc", 0.5146, 0.3111, 0.661], ["Sc", 0.4607, 0.1498, 0.7744], ["O", 0.4922, 0.4919, 0.6337], ["Sc", 0.6391, 0.7984, 0.763], ["Sc", 0.8958, 0.8622, 0.8191], ["O", 0.2077, 0.0941, 0.9139], ["Sc", 0.0145, 0.0757, 0.9263], ["O", 0.0613, 0.2662, 0.9108], ["O", 0.1551, 0.3371, 0.9641], ["O", 0.0984, 0.7559, 0.6839], ["O", 0.8898, 0.4743, 0.8469], ["Sc", 0.1897, 0.7501, 0.7762], ["O", 0.9726, 0.0701, 0.8141], ["O", 0.9251, 0.9307, 0.8957], ["Sc", 0.6773, 0.6568, 0.7052], ["O", 0.5075, 0.8347, 0.7376], ["Sc", 0.0747, 0.337, 0.7155], ["O", 0.8325, 0.6723, 0.6314], ["Sc", 0.3683, 0.6292, 0.726], ["O", 0.7438, 0.6104, 0.9033], ["O", 0.7012, 0.4552, 0.7685], ["O", 0.3494, 0.6809, 0.9626], ["Sr", 0.6447, 0.8794, 0.6536], ["O", 0.5857, 0.4394, 0.6993], ["Sc", 0.711, 0.3733, 0.723], ["O", 0.4681, 0.9599, 0.6331], ["O", 0.5368, 0.5803, 0.7439], ["O", 0.0112, 0.5168, 0.9655], ["O", 0.9098, 0.3822, 0.7195], ["O", 0.1278, 0.8096, 0.9081], ["Sc", 0.4868, 0.0509, 0.8728], ["O", 0.4328, 0.9487, 0.9106], ["Sc", 0.148, 0.166, 0.658], ["Sc", 0.4749, 0.2718, 0.8359], ["O", 0.247, 0.7174, 0.8191], ["O", 0.7469, 0.8647, 0.8429], ["O", 0.8412, 0.1818, 0.9627], ["O", 0.5921, 0.2683, 0.8759], ["O", 0.3651, 0.9215, 0.6934], ["Sc", 0.5616, 0.5268, 0.7917], ["O", 0.1753, 0.3379, 0.6324], ["O", 0.9119, 0.4676, 0.9133], ["O", 0.8053, 0.1161, 0.6302], ["O", 0.1586, 0.8257, 0.965], ["O", 0.6106, 0.2227, 0.6897], ["Sc", 0.8976, 0.001, 0.7067], ["O", 0.6343, 0.4781, 0.8297], ["O", 0.8061, 0.8248, 0.736], ["O", 0.0927, 0.0041, 0.6891], ["Sc", 0.0518, 0.6086, 0.7145], ["Sc", 0.9774, 0.8167, 0.658], ["Sc", 0.7393, 0.7785, 0.8809], ["O", 0.3911, 0.3004, 0.7967], ["Sc", 0.7725, 0.4536, 0.8824], ["O", 0.9941, 0.9897, 0.9647], ["Sc", 0.0549, 0.6618, 0.8354], ["Sc", 0.6753, 0.6709, 0.9413], ["O", 0.3198, 0.0643, 0.8566], ["Sc", 0.9837, 0.3491, 0.9382], ["Sc", 0.2774, 0.799, 0.6572]]}, "definitions": "The barrier for holes is the channel's valence edge less the insulator's, and that for electrons is the insulator's conduction edge less the channel's. By our own rule, the glass's valence edge passes over one filled level for every 20 anions, which in oxides usually puts it 0.2 to 0.7 eV under the highest, and with nitrogen can put it further. Its conduction edge passes over up to as many empty levels that are spread over fewer than ten atoms.", "run_times": ["r²SCAN and HSE06 on the channel's crystal (8 atoms): 8 s on 16 vCPUs (Intel Xeon).", "melt, quench and vibrations of the glass with PET-MAD, 6 runs (103 atoms): 1,212 to 1,484 s each on 4 vCPUs (Intel Xeon).", "r²SCAN relaxation of the glass in the DFT code, 6 runs (103 atoms): 167 to 566 s each on 16 vCPUs (AMD EPYC, Intel Xeon).", "levels of the glass in the DFT code, once with HSE06 and twice with dielectric-dependent PBE0, 6 runs (103 atoms): 235 to 528 s each on 16 vCPUs (AMD EPYC, Intel Xeon).", "melt and quench of the insulator on the channel with PET-MAD, 10 runs (278 atoms): 946 to 2,512 s each on 16 vCPUs (AMD EPYC, Intel Xeon).", "r²SCAN relaxation of the stack in the DFT code, 10 runs (374 atoms): 227 to 465 s each on 16 vCPUs (AMD EPYC, Intel Xeon)."]}